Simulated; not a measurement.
{"formula": "AlOF", "space_group": "Pnma", "property": "band gap", "method": {"name": "HSE06, without phonons or spin–orbit coupling, but for the values that name the coupling", "program": "dft"}, "notes": ["Coordinates of k are in the reciprocal axes of the conventional cell."], "structure": {"cell": {"a": 8.994, "b": 8.518, "c": 4.834}, "sites": [["Al", "4c", 0.0735, 0.25, 0.1205], ["Al", "8d", 0.1329, 0.573, 0.4397], ["O", "4c", 0.2644, 0.25, 0.0423], ["O", "8d", 0.0155, 0.0849, 0.3013], ["F", "4c", 0.4781, 0.25, 0.7034], ["F", "8d", 0.2472, 0.5588, 0.1272]], "relaxed_in": "r²SCAN", "starting_structure": "a calculated one from the Materials Project"}, "values": {"band_gap_eV": 7.46, "gap_type": "indirect", "valence_top_at": "zone-boundary point k = (0, 0, 0.5)", "conduction_bottom_at": "Γ", "least_direct_gap_eV": 7.75, "least_direct_gap_at": "Γ", "band_gap_with_spin_orbit_eV": 7.46}, "ground_state": {"method": "r²SCAN", "program": "dft", "energy_above_hull_meV_per_atom": 35, "band_gap_eV": 6.33, "magnetic_order": "none"}, "notes_on_the_results": {"notes": ["Spin–orbit coupling doesn't change the gap in r²SCAN on this structure, and so is taken not to change HSE06's."], "on_the_method": {"known_error": "In our tests on 19 crystals other than halides to which it gave over 6 eV, HSE06 missed the measured gap, mostly an edge of absorption, by 0.65 eV on average, and was usually too narrow."}}, "run_times": {"this_property": ["HSE06 single point (36 atoms, 16 k-points): 22 s on 16 vCPUs (Intel Xeon).", "r²SCAN+SOC single point with band energies (36 atoms, 24 k-points, with a search for the band edges over many further k-points): 29 s on 16 vCPUs (AMD EPYC).", "Together these used 14 vCPU-minutes.", "Of these, the runs added for a study of the band edges with spin–orbit coupling (methods run: r²SCAN+SOC) used 7.7 vCPU-minutes.", "A calculation may also rest on runs that weren't added for it."]}}